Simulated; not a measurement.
{"material": "amorphous B₆₁C₂₁N₁₈ at 2.033 g/cm³", "nominal_atomic_percent": {"B": 61.0, "C": 21.0, "N": 18.0}, "how_its_cells_were_made": "Learned potentials (NEPs) cooled 6 melts of about 100 atoms (starting temperature 3200 to 3700 K) at 7 to 32 K/ps, at the stated density. Of several coolings of each, the amorphous one of lowest energy was annealed by the learned potential PET-MAD. The amorphous ones were 6 from NEP89. VASP, in r²SCAN+rVV10 without spin, then relaxed each glass's atoms at 0 K. Springs hindered gas molecules from forming while it was hot. The density is an input. So fast a quench leaves far more dangling bonds than a real film has, and the composition may really crystallise or unmix.", "cell": "Number 3 of 6. One cell's values scatter about the glass's.", "atoms_in_the_cell": {"B": 60, "C": 21, "N": 18}, "structure": {"method": "A learned potential's quench, last relaxed in r²SCAN+rVV10 by our DFT code.", "cubic_cell_side_angstrom": 9.802, "positions_angstrom": {"B": [[8.22, 6.04, 1.53], [1.54, 7.66, 2.54], [8.07, 9.63, 2.29], [8.84, 0.75, 7.85], [5.62, 1.66, 3.48], [9.45, 0.9, 6.28], [9.32, 9.71, 3.34], [2.26, 9.54, 4.16], [5.64, 9.11, 7.15], [9.19, 6.53, 8.97], [1.46, 9.79, 7.89], [3.19, 9.08, 6.41], [6.19, 8.66, 4.84], [8.23, 6.74, 3.45], [6.54, 0.44, 9.31], [0.25, 2.65, 2.75], [9.25, 1.2, 2.22], [0.12, 0.0, 4.86], [6.17, 6.77, 0.08], [0.09, 4.94, 8.0], [7.16, 8.09, 3.57], [7.31, 2.2, 0.03], [8.25, 4.61, 0.58], [3.67, 0.7, 2.07], [4.41, 7.92, 5.23], [1.54, 3.69, 0.64], [6.29, 7.38, 2.24], [4.53, 3.72, 3.41], [1.86, 6.19, 0.46], [4.6, 2.23, 0.11], [8.72, 7.48, 0.57], [1.13, 8.52, 5.32], [6.4, 9.22, 2.64], [5.05, 5.16, 6.85], [8.33, 2.27, 3.39], [2.31, 1.34, 0.05], [2.06, 8.73, 0.22], [5.05, 4.69, 9.05], [0.86, 2.45, 8.27], [7.96, 0.3, 6.36], [1.55, 7.36, 8.09], [3.46, 1.89, 4.9], [2.36, 4.31, 4.42], [1.12, 5.03, 2.69], [4.51, 7.13, 7.88], [3.27, 4.53, 8.88], [1.63, 6.6, 4.96], [9.54, 6.93, 1.99], [7.1, 5.41, 5.27], [0.95, 1.0, 3.21], [4.67, 9.55, 4.34], [6.65, 3.22, 2.05], [9.44, 4.61, 4.45], [9.62, 8.7, 1.65], [1.05, 7.05, 6.45], [5.39, 5.21, 1.63], [1.41, 3.33, 6.32], [0.85, 2.23, 4.42], [8.75, 0.35, 0.8], [3.99, 6.13, 3.49]], "C": [[4.39, 8.18, 6.77], [5.13, 6.44, 2.48], [2.22, 0.22, 2.62], [1.09, 5.21, 4.31], [6.65, 9.48, 6.05], [2.21, 2.87, 5.15], [9.34, 3.05, 4.24], [1.75, 8.53, 6.93], [5.08, 0.28, 2.92], [3.4, 0.29, 5.17], [5.53, 7.71, 8.91], [2.04, 7.9, 4.02], [0.57, 1.16, 7.5], [8.26, 5.61, 4.44], [4.15, 5.53, 7.95], [1.28, 6.29, 1.87], [5.87, 9.04, 8.68], [3.26, 7.15, 4.44], [0.34, 6.43, 7.64], [1.67, 8.92, 1.69], [8.09, 0.89, 9.23]], "N": [[7.6, 3.36, 0.88], [5.95, 1.7, 9.76], [5.75, 5.39, 0.23], [6.03, 5.15, 6.0], [7.25, 7.13, 0.98], [6.91, 2.29, 3.12], [2.14, 0.08, 9.15], [0.72, 3.71, 7.45], [3.58, 1.47, 0.83], [0.97, 3.74, 1.98], [2.07, 7.38, 9.42], [8.94, 5.06, 9.11], [5.38, 3.91, 2.23], [2.19, 4.84, 9.79], [4.56, 2.45, 4.12], [4.29, 3.46, 9.15], [1.46, 2.47, 9.59], [3.59, 4.73, 3.77]]}}, "density": {"method": "It's an input.", "g_per_cm3": 2.03}, "pressure": {"method": "The static pressure at that density, in r²SCAN+rVV10 by our DFT code.", "known_error": "It was within 1.5 GPa of VASP's in 19 films. It depends on the quench, and isn't a prediction of a deposited film's stress.", "gpa": -3.6}, "thermal_conductivity": {"method": "Calculated by the harmonic theory of Allen and Feldman, in r²SCAN+rVV10 without spin, by our plane-wave PAW DFT code. That relaxed the cell's atoms again at its volume, to 0.003 eV/Å, and found its force constants by perturbation theory, at 500 eV and the k-point (¼, ¼, ¼). They were interpolated to 4×4×4 wavevectors, with the long-ranged forces of the Born charges. A mode's diffusivity sums its couplings to the others by the heat flux, and we gave that sum's delta function a Gaussian's standard deviation of 2.2 meV, which is four spacings of the lower half of the modes. The modes have Bose–Einstein statistics, and the structure is frozen at every temperature. Anharmonicity, the long free paths of sound waves, any electrons' heat and a film's interfaces are left out.", "known_error": "It failed its check, and can read far too low. For 17 films of silicon nitride, silicon and carbon at room temperature, it gave a median 0.7 of the measured value, and 0.4 to 1.0 for eight in ten. It told them apart no better than one constant does. Hydrogenated silicon came out at a third of the measured value, and a bulk diamond-like carbon at under a tenth. Three carbon films read 0.8 to 1.5 at room temperature, and 0.4 to 0.9 at 100 K.", "cautions": ["Some of these results are doubtful; see the notes after them."], "at_300_k_w_per_m_k": 1.44, "along_x_y_and_z_at_300_k_w_per_m_k": [1.26, 1.68, 1.39], "by_temperature_w_per_m_k": {"100 K": 0.392, "150 K": 0.695, "200 K": 0.985, "250 K": 1.24, "300 K": 1.44, "400 K": 1.75, "500 K": 1.94, "600 K": 2.07}, "notes_on_the_results": {"cautions": ["In this cell, halving or doubling the Gaussian changes the value at 100 K by 15%."]}}, "dielectric_response": {"method": "Perturbation theory in r²SCAN+rVV10 by our DFT code, on a shifted 2×2×2 mesh, with the ions' part from the harmonic modes at Γ. One soft mode can dominate that part in a cell.", "known_error": "These weren't checked against measurements, and defect levels in a quenched cell's gap can inflate them. In 16 cells the electronic constant was a median 7% above that of a method in VASP, and the static one 11%.", "electronic_dielectric_constant": 8.16, "static_dielectric_constant": 12.6, "mean_born_charges_e": {"B": 1.36, "C": -1.73, "N": -2.53}}, "run_times": ["r²SCAN+rVV10 relaxation, perturbation theory with a field and Allen–Feldman sums in our DFT code (99 atoms): 472 s on 16 vCPUs (AMD EPYC)."]}